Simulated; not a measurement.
{"formula": "SrIrAl5", "space_group": "P4/mmm", "property": "orbital make-up of the electronic states", "method": {"name": "r²SCAN, with Löwdin's projections of the states", "program": "our DFT code", "known_error": "In our tests on 61 crystals, our DFT code and VASP agreed within 0.05 eV on a centre and 1 point on a share nine times in ten, but another choice of orbitals often changes a share by 10 to 60% of itself, and typically moves a centre by 0.1 eV, or by 0.3 for an early metal's d and 0.7 for a metal's p."}, "notes": ["Our DFT code projects the states on free atoms' orbitals, made orthogonal by Löwdin's method, and our own script averages over energy, so counts and shares are approximate.", "A shell's centre is the mean energy of the middle 80% of its filled states, over all its element's atoms, and its marks are the means around their 10% and 90% points. Its count includes its share of the bonds, so a formally empty shell has one too.", "Energies are from the Fermi level, and states are counted down to −12 eV, or −17 for Al 3p. A shell may have gaps between its marks, so its centre is a mean and needn't be a level. Weight in a distant band can pull a mark far out, and the centre too.", "Densities of states are of both spins, and are converged to about 5%, except beside narrow peaks and in dips. Those at the Fermi level are averaged over about 0.1 eV, so beside a steep edge they take in its tail.", "The rest of the states lies in shells that aren't named, such as most elements' outer s, or in no orbital, as between the atoms. Most metals' empty p shells aren't projected on, so their neighbours' counts and shares take in part of that weight.", "The empty d shell of Sr is projected on for the shares, and not for the counts.", "The d shell of Sr is wide enough to take in part of the neighbours' states, so its weight at the Fermi level can be too high.", "These states are calculated without spin–orbit coupling, which would split Ir 5d."], "structure": {"cell": {"a": 4.376, "c": 7.061}, "sites": [["Sr", "1a", 0, 0, 0], ["Ir", "1b", 0, 0, 0.5], ["Al", "1c", 0.5, 0.5, 0], ["Al", "4i", 0, 0.5, 0.3127]], "relaxed_in": "r²SCAN", "starting_structure": "a calculated one from the Alexandria database"}, "values": {"filled_shells": {"Ir 5d": {"electrons_per_atom": 8.2, "centre_eV": -3.45, "lower_mark_eV": -5.2, "upper_mark_eV": -1.6}, "Al 3p": {"electrons_per_atom": 2.2, "centre_eV": -2.96, "lower_mark_eV": -6.8, "upper_mark_eV": -0.6}}, "states_at_the_fermi_level_per_eV_per_atom": 0.28, "mean_states_per_eV_per_atom_in_ranges_from_the_fermi_level": {"−1.5 to 0 eV": 0.47, "−0.3 to 0 eV": 0.3, "0 to 0.3 eV": 0.26, "0 to 1.5 eV": 0.29}, "shares_at_the_fermi_level_percent": {"Al 3p": 56, "Sr 4d": 19, "Ir 5d": 12, "the rest": 12}, "states_at_the_fermi_level_per_eV_per_atom_of_its_element": {"Sr 4d": 0.37, "Ir 5d": 0.24, "Al 3p": 0.22}}, "ground_state": {"method": "r²SCAN", "program": "our DFT code", "energy_above_hull_meV_per_atom": 141, "magnetic_order": "none"}, "notes_on_the_results": {"notes": ["Within 1.5 eV of the Fermi level the density of states, per eV and atom and averaged over about 0.1 eV, is highest (0.64) at the lower end of that range. Within 1.5 eV of the Fermi level it is lowest (0.22) at +0.55 eV."]}, "run_times": {"this_property": ["Our DFT code, r²SCAN single point with density of states, 2 runs (7 atoms, 320 k-points, 2,250-point k-mesh for the density of states): 32 to 39 s each on 4 vCPUs (Intel Xeon).", "Of these, the runs added for the analysis of the shells (methods run: r²SCAN) used 2.1 vCPU-minutes.", "Of these, the runs added for the analysis of the Fermi level (methods run: r²SCAN) used 2.6 vCPU-minutes.", "A calculation may also rest on runs that weren't added for it."]}}